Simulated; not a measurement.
{"formula": "BaNi6P2", "space_group": "P4/mmm", "property": "Bader charges", "method": {"name": "r²SCAN, with Bader's analysis of the density", "program": "our DFT code", "known_error": "In our tests on over 100 crystals, our DFT code's and VASP's mean charges of an element differed by 0.01 e in the median, and by about 0.3 e at most, in perchlorates, where our DFT code's match a calculation with all the electrons."}, "notes": ["A Bader charge is not an oxidation state: in a salt it's usually smaller, and in an alloy it also counts how the atoms share the space.", "Our own script averages the atoms' charges, and gives any maximum of the density on a bond between two like atoms of a non-metal or metalloid to those atoms.", "Electrons between the atoms, as in an electride, count as an atom's unless the density has a maximum there.", "The remaining notes are on the crystal's structure and ground state.", "r²SCAN can give a metal moments that are too large, or that the real one lacks, and can choose the wrong order."], "caution": "The crystal's structure or ground state is in some doubt; see the notes after the results.", "structure": {"cell": {"a": 3.867, "c": 8.927}, "sites": [["Ba", "1a", 0, 0, 0], ["Ni", "1b", 0, 0, 0.5], ["Ni", "1d", 0.5, 0.5, 0.5], ["Ni", "4i", 0, 0.5, 0.3336], ["P", "2h", 0.5, 0.5, 0.2201]], "relaxed_in": "r²SCAN", "starting_structure": "a calculated one from the Alexandria database"}, "values": {"mean_charges_e": {"Ba": 1.32, "Ni": 0.03, "P": -0.75}, "mean_basin_volumes_Å3": {"Ba": 25.1, "Ni": 11.5, "P": 19.6}}, "ground_state": {"method": "r²SCAN", "program": "our DFT code", "energy_above_hull_meV_per_atom": 91, "magnetic_order": "ferromagnetic", "kind_of_order_is_decided_in_this_method": false}, "notes_on_the_results": {"notes": ["The remaining notes are on the crystal's structure and ground state.", "The magnetic order is undecided, since the lowest states are too close to rank with confidence."]}, "run_times": {"this_property": ["Our DFT code, r²SCAN single point with Bader charges (9 atoms, 648 k-points, spin-polarised): 2.3 min on 4 vCPUs (AMD EPYC)."]}}